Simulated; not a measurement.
{"formula": "CsKAu2Te2", "space_group": "P-3m1", "property": "orbital make-up of the electronic states", "method": {"name": "r²SCAN+rVV10, with Löwdin's projections of the states", "program": "our DFT code", "known_error": "In our tests on 61 crystals, our DFT code and VASP agreed within 0.05 eV on a centre and 1 point on a share nine times in ten, but another choice of orbitals often changes a share by 10 to 60% of itself, and typically moves a centre by 0.1 eV, or by 0.3 for an early metal's d and 0.7 for a metal's p."}, "notes": ["Our DFT code projects the states on free atoms' orbitals, made orthogonal by Löwdin's method, and our own script averages over energy, so counts and shares are approximate.", "A shell's centre is the mean energy of the middle 80% of its filled states, over all its element's atoms, and its marks are the means around their 10% and 90% points. Its count includes its share of the bonds, so a formally empty shell has one too.", "Energies are from the Fermi level, and states are counted down to −12 eV, or −17 for Cs 5p, K 3p, Te 5s and Te 5p. A shell may have gaps between its marks, so its centre is a mean and needn't be a level. Weight in a distant band can pull a mark far out, and the centre too.", "Densities of states are of both spins, and are converged to about 5%, except beside narrow peaks and in dips. Those at the Fermi level are averaged over about 0.1 eV, so beside a steep edge they take in its tail.", "The empty d shells of Cs and K aren't projected on, though those of Ca, Sr and Ba are. So the other atoms' figures take in part of that weight, and can read up to about a fifth higher than they would beside one of those three.", "The rest of the states lies in shells that aren't named, such as most elements' outer s, or in no orbital, as between the atoms. Most metals' empty p shells aren't projected on, so their neighbours' counts and shares take in part of that weight.", "These states are calculated without spin–orbit coupling, which would split Au 5d, Cs 5p and Te 5p."], "caution": "The crystal's structure or ground state is in some doubt; see the notes after the results.", "structure": {"cell": {"a": 4.711, "c": 10.295}, "sites": [["Cs", "1a", 0, 0, 0], ["K", "1b", 0, 0, 0.5], ["Au", "2d", "1/3", "2/3", 0.2714], ["Te", "2d", "1/3", "2/3", 0.7301]], "relaxed_in": "r²SCAN+rVV10", "starting_structure": "a calculated one from the Alexandria database"}, "values": {"filled_shells": {"Cs 5p": {"electrons_per_atom": 6.0, "centre_eV": -9.5, "lower_mark_eV": -9.7, "upper_mark_eV": -9.3}, "K 3p": {"electrons_per_atom": 6.0, "centre_eV": -14.6, "lower_mark_eV": -14.7, "upper_mark_eV": -14.5}, "Au 5d": {"electrons_per_atom": 9.8, "centre_eV": -4.37, "lower_mark_eV": -5.6, "upper_mark_eV": -2.9}, "Te 5s": {"electrons_per_atom": 1.8, "centre_eV": -11.82, "lower_mark_eV": -12.2, "upper_mark_eV": -7.7}, "Te 5p": {"electrons_per_atom": 4.8, "centre_eV": -3.11, "lower_mark_eV": -5.8, "upper_mark_eV": -1.3}}, "states_at_the_fermi_level_per_eV_per_atom": 0.019, "mean_states_per_eV_per_atom_in_ranges_from_the_fermi_level": {"−1.5 to 0 eV": 0.24, "−0.3 to 0 eV": 0.084, "0 to 0.3 eV": 0.008, "0 to 1.5 eV": 0.081}, "shares_at_the_fermi_level_percent": {"Te 5p": 66, "Au 5d": 26, "the rest": 8}, "states_at_the_fermi_level_per_eV_per_atom_of_its_element": {"Au 5d": 0.015, "Te 5s": 0.0, "Te 5p": 0.038}}, "ground_state": {"method": "r²SCAN+rVV10", "program": "our DFT code", "energy_above_hull_meV_per_atom": 12, "magnetic_order": "none"}, "notes_on_the_results": {"notes": ["Within 1.5 eV of the Fermi level the density of states, per eV and atom and averaged over about 0.1 eV, is highest (1.18) at the lower end of that range. Within 1.5 eV of the Fermi level it is lowest (0.006) at +0.10 eV.", "The remaining notes are on the crystal's structure and ground state.", "The ground state's bands, in r²SCAN+rVV10, touch or overlap only slightly, and that functional can close a real gap."]}, "run_times": {"this_property": ["Our DFT code, r²SCAN+rVV10 single point with density of states (6 atoms, 324 k-points, 1,792-point k-mesh for the density of states): 20 s on 16 vCPUs (Intel Xeon)."]}}